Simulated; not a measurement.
{"formula": "Ni2TiAl", "space_group": "Fm-3m", "property": "Raman spectrum", "method": {"name": "harmonic modes at Γ, from force constants by perturbation theory in r²SCAN", "program": "The DFT code, with our own scripts for the modes and their symmetries", "known_error": "In our tests on 8 metals, half of 23 measured Raman lines were met within 2.1%, but three were 13 to 15% off."}, "notes": ["The lines' areas aren't calculated.", "The k-points can move a metal's low modes far: in our tests a denser mesh raised one by half in one metal, and made a large imaginary one real in another."], "caution": "Some of these results are doubtful; see the notes after them.", "structure": {"cell": {"a": 5.847}, "sites": [["Ni", "8c", 0.25, 0.25, 0.25], ["Ti", "4a", 0, 0, 0], ["Al", "4b", 0.5, 0.5, 0.5]], "relaxed_in": "r²SCAN", "starting_structure": "a calculated one from the Materials Project"}, "values": {"lines_allowed_by_symmetry": 1, "strongest_line_cm-1": 105, "strongest_line_percent_of_area": null, "strongest_line_efficiency_1e-9_per_cm_per_sr": null, "total_efficiency_1e-9_per_cm_per_sr": null, "lines": [{"frequency_cm-1": 105, "symmetry": "T2g", "kinetic_energy_and_motion": "Ni 100%"}], "optical_modes_by_where_symmetry_allows_them": {"Raman": "T2g", "infrared": "2T1u"}}, "ground_state": {"method": "r²SCAN", "program": "dft", "energy_above_hull_meV_per_atom": 0, "magnetic_order": "none"}, "notes_on_the_results": {"notes": ["In r²SCAN the crystal has no gap, so any laser would be in resonance.", "A separate calculation of its harmonic spectrum, by frozen waves, found no imaginary mode at its own wavevectors."]}, "run_times": {"this_property": ["r²SCAN DFPT Γ-point phonons with their ground state (4 atoms, 16×16×16 k-mesh): 1.9 min on 16 vCPUs (AMD EPYC)."]}}